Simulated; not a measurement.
{"formula": "KIr(PO4)2", "space_group": "C2/m", "property": "refractive index and optical absorption", "method": {"name": "r²SCAN by independent particles, moved to HSE06's gap, without excitons, local fields, phonons or spin–orbit coupling", "program": "The DFT code (and the DFT code for the ground state's spin–orbit coupling)", "known_error": "We have no test on magnets, and in our tests on 54 other crystals with direct gaps over 1.2 eV, it missed the refractive index measured below the gap by 3% on average."}, "notes": ["Spin–orbit coupling, which is left out, may change the gap and this spectrum.", "The onsets share the error of HSE06's gap. In our one test on a magnet of a 4d or 5d metal HSE06's gap was about 2 eV wider than the measured one, and in 44 magnetic insulators of 3d metals it missed by 0.7 eV on average.", "The remaining notes are on the crystal's structure and ground state.", "The ground state's two gaps alone don't show whether spin–orbit coupling has inverted the bands.", "With spin–orbit coupling a gap in r²SCAN is usually too narrow, unless the bands are inverted, so it needn't be nearer the real one than the gap without.", "The magnetic orders were compared without spin–orbit coupling, which is strong on Ir, and can change which is lowest.", "r²SCAN can choose the wrong magnetic order, or give one to a crystal that really has none."], "caution": "Some of these results are doubtful; see the notes after them.", "values": {"refractive_index_at_long_wavelengths": 2.3, "electronic_permittivity": 5.35, "refractive_index_at_589_nm": 3.07, "refractive_index_at_589_nm_by_polarisation": {"at 4° from b": 4.49, "at 31° from a": 2.09, "at 26° from c": 2.58}, "birefringence_at_long_wavelengths": 0.527, "birefringence_at_589_nm": 2.396, "abbe_number": null, "onset_of_direct_absorption_at_1_per_μm_eV": 1.55, "onset_above_band_gap_eV": 0.01, "onset_of_direct_absorption_at_10_per_μm_eV": 1.62, "direct_absorption_at_589_nm_per_μm": 39, "efficiency_of_an_ideal_solar_cell_0.5_μm_thick_by_direct_absorption_percent": 31.1}, "structure": {"cell": {"a": 8.03, "b": 5.199, "c": 7.958, "beta": 94.89}, "sites": [["K", "2a", 0, 0, 0], ["Ir", "2c", 0, 0, 0.5], ["P", "4i", 0.3702, 0, 0.6952], ["O", "4i", 0.242, 0, 0.5366], ["O", "4i", 0.3071, 0, 0.8641], ["O", "8j", 0.0141, 0.2603, 0.3252]], "relaxed_in": "r²SCAN", "starting_structure": "a calculated one, made by putting other elements into a structure from the Materials Project or the Crystallography Open Database and relaxing it with the learned potential PET-OMat"}, "ground_state": {"method": "r²SCAN", "program": "The DFT code, and the DFT code for spin–orbit coupling, in r²SCAN's locally collinear form", "energy_above_hull_meV_per_atom": 8, "magnetic_order": "antiferromagnetic"}, "notes_on_the_results": {"notes": ["Every transition is moved up by 1.10 eV, which makes the least direct gap 1.55 eV, as in HSE06. That is also its band gap.", "The transition across r²SCAN's least direct gap is forbidden or nearly so: its Kane energy 2|p|²/m is under 0.01 eV. No transition at that point up to 3.0 eV higher has a mean Kane energy of 1 eV. But absorption is strong just above that gap, so the transition across the least direct gap doesn't describe the edge.", "Some polarisation reaches 1 per μm at 1.55 eV, and at 1.81 eV all of them do, a spread of 0.25 eV. The first polarisation lies at 27° from a and the last nearly perpendicular to the ab plane, 86° apart.", "Up to 9 eV, the mean ε₂, smoothed by 0.1 eV, has 5 peaks, of which the lowest in energy and the most prominent are 9.9 at 2.1 eV, 5.5 at 2.8 eV, 1.7 at 6.3 eV and 2.4 at 8.2 eV.", "Light of 589 nm lies above the direct gap, so the index there is the real part of a complex one, which we haven't tested and which can change fast with the wavelength. The mean index doesn't rise from 656 nm to 486, where it is 2.76 and 1.97, so it has no Abbe number.", "The mean indices, the absorption, its onsets and the efficiency are from n and k averaged over the three principal polarisations, whose permittivities are the eigenvalues of the complex tensor. The electronic permittivity is the mean of those eigenvalues in the static limit, and so needn't be the mean index squared. At 589 nm the three polarisations have indices of 2.23, 2.47 and 4.50, and coefficients 4πk/λ of 15, 4.6 and 98 per μm. The principal polarisations aren't all linear here, so their indices differ from those of linear ones, which give the birefringence. The onsets that are given for single polarisations are for linear ones, which needn't be these. Where the polarisations differ much, a real film or powder can be far from their mean, depending on its grains' size and orientation. Strong transitions at lower photon energies push at least one polarisation's ε₁ near or below zero there. Local fields and those transitions' lifetimes would move and weaken that resonance, so the values at this wavelength are only rough.", "Sunlight (AM1.5G) offers 27.4 mA/cm² above the band gap of 1.55 eV, of which a film 500 nm thick on a mirror, with no reflection at its front, absorbs 27.1. With only the radiative loss of a perfect absorber with that gap, a film's efficiency would be 31.1%. That is as uncertain as the absorption near the edge.", "The shift exceeds the gap that it corrects, so the strength of the absorption near the edge is uncertain. Where that absorption is strong, the index is uncertain too, even at long wavelengths. In a magnet one shift for all transitions is crude, and those within an ion's own shell, which colour many such crystals, are missing. Its magnetic order, with its orbitals, has less symmetry than the given structure, and so adds to any difference between polarisations. Domains, or warmth, would average that part out. If p, d or f levels of Ir form a band edge, spin–orbit coupling mixes them, which can brighten a weak or forbidden transition, though not one that parity forbids, and can shrink the spread between polarisations.", "HSE06 can hold up moments and open a false gap in a compound of a 4d or 5d metal that is really a metal, as many ruthenates and molybdates are.", "The remaining notes are on the crystal's structure and ground state.", "In its magnetic order, a distortion strains the crystal by up to 0.2% and shifts atoms by up to 0.01 Å, which is averaged out in the structure that is given.", "Without a U, the gap in r²SCAN of a compound with moments on an open d shell can be several times too narrow.", "By the formula's charges, its Ir has four 5d electrons, and in an octahedron spin–orbit coupling usually leaves such an ion with no moment (J = 0). So the real crystal may well have no moments on Ir, and no order of them. In our tests K₂OsBr₆ and Ba₂YIrO₆ kept their moments even with the coupling, though both are really non-magnetic (Warzanowski et al., doi:10.1103/PhysRevB.108.125120, 2023; and Hammerath et al., arXiv:1707.06027, 2017).", "The two runs' gaps are 0.26 eV with the coupling and 0.44 eV without it. The gap with the coupling is given as it stands, so its difference from the ground state's own gap includes the change of PAW data. The spins' common axis was held where it started, and another may be lower in energy.", "With spin–orbit coupling, Ir's spin density can point many ways within each atom, and r²SCAN has no unique form for that. The run with it takes the locally collinear form, which follows the spin's direction at each point. The gap and Ir's spin can depend strongly on that choice, and on the code. The projected form, which is the DFT code's default and takes only the spin along one axis, tends to give narrower gaps, and the multicollinear form wider ones. None is known to be the most accurate."]}, "run_times": {"this_property": ["HSE06 single point with band energies (24 atoms, 32 k-points, bands at 3 k-points, spin-polarised): 51 s on 16 vCPUs (AMD EPYC).", "r²SCAN single point with independent-particle optics (24 atoms, 128 k-points, 166 bands, k·p interpolation between the k-points, spin-polarised): 69 s on 16 vCPUs (AMD EPYC).", "r²SCAN single point with independent-particle optics (24 atoms, 128 k-points, 1 k-point for the optics, 38 empty bands, spin-polarised): 33 s on 16 vCPUs (AMD EPYC).", "Together these used 41 vCPU-minutes."]}}